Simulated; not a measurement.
{"formula": "Ni3Rh4Ir2", "space_group": "C2/m", "property": "magnetic ground state among collinear orders", "method": {"name": "r²SCAN", "program": "dft", "known_error": "On metals of V to Ni other than oxides and halides in our tests, it told rightly whether a magnet has a net moment or is an antiferromagnet in 82 of 96, made strong magnets' net moments 14% too large on average, and gave moments to 13 of 22 that have no magnetic order. Its competing phases and elements may have used any of our builds. Put on one zero, their energies agreed within 0.13 meV per atom in nine of ten, but about one magnetic run in fifty ended in another state."}, "notes": ["The moments are spins alone, and a site's is that within a sphere whose radius is about 0.4 of its atom's shortest bond.", "A label such as Ni1 counts that element's sites, in the structure's order.", "The values with spin–orbit coupling rest on a further run, with no atom moved and the spins started along c. All the others leave it out.", "Moments that are too large can reverse the polarisation's sign, as they do in iron.", "In our tests r²SCAN made most magnetic metals' net moments too large, a few by over half. A weak moment can be several times too large, and even a large one may not be real."], "caution": "Some of these results are doubtful; see the notes after them.", "structure": {"cell": {"a": 8.376, "b": 3.715, "c": 7.908, "beta": 108.89}, "sites": [["Ni", "2a", 0, 0, 0], ["Ni", "4i", 0.3324, 0, 0.4439], ["Rh", "4i", 0.0023, 0, 0.3401], ["Rh", "4i", 0.3355, 0, 0.7766], ["Ir", "4i", 0.3332, 0, 0.1121]], "relaxed_in": "r²SCAN", "starting_structure": "a calculated one from the Alexandria database"}, "values": {"magnetic_order": "ferromagnetic", "kind_of_order_is_decided_in_this_method": true, "net_moment_μB_per_formula_unit": 4.0, "magnetisation_T": 0.4, "site_moments_μB": {"Ni1": 0.75, "Ni2": 0.86, "Rh1": 0.41, "Rh2": 0.28, "Ir": 0.18}, "spin_polarisation_at_fermi_level_percent": -15, "with_spin_orbit": {"sizes_of_spin_moments_μB": {"Ni": {"from": 0.72, "to": 0.84}, "Rh": {"from": 0.28, "to": 0.42}, "Ir": 0.16}, "net_spin_moment_μB_per_formula_unit": 3.9}, "without_it_on_the_same_k_points": {"sizes_of_spin_moments_μB": {"Ni": {"from": 0.74, "to": 0.85}, "Rh": {"from": 0.27, "to": 0.41}, "Ir": 0.17}, "net_spin_moment_μB_per_formula_unit": 3.92}, "list_of_orders": [{"order": "parallel spins", "energy_meV_per_magnetic_atom": 0}, {"order": "spins opposed in 1/3 of the Ni2–Rh2 pairs at 2.62 Å, all of the Ni2–Ni2 pairs at 2.63 Å and all at 2.66 Å (0.6 μB on Ni and 0.2 μB on only half of the Rh)", "energy_meV_per_magnetic_atom": 33}, {"order": "spins opposed in 1/3 of the Ni2–Rh1 pairs at 2.62 Å, all of the Ni2–Ni2 pairs at 2.63 Å and none at 2.66 Å (0.2 μB on only half of the Rh)", "energy_meV_per_magnetic_atom": 39}]}, "ground_state": {"method": "r²SCAN", "program": "dft", "energy_above_hull_meV_per_atom": 36}, "notes_on_the_results": {"notes": ["By their coarse meshes of k-points, the list's energies can be several meV off.", "The polarisation is averaged over about 0.1 eV, and is negative since it favours the minority spin.", "This is the lowest state found from 29 collinear starts. The list's distances and energies, per Ni, are from rougher runs with fewer k-points, on the structure relaxed from parallel spins. With the two compared states relaxed and with the full k-points, the best other state lies 31 meV per Ni higher. The list leaves out further states, from +42 up."]}}